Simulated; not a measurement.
{"formula": "P2O5", "space_group": "Pnma", "property": "point defect", "of": {"defect": "N on O's site", "site": ["O", "4c", 0.2257, 0.25, 0.0146]}, "method": {"name": "r²SCAN+rVV10 supercell at one k-point, searched from several starting structures in PBEsol, relaxed in VASP, given its energies by single points in our DFT code, corrected for its size, and set against HSE06's band edges", "program": "VASP 6.6.1 for the supercells' structures, with our DFT code for their energies, our DFT code for the band edges and the permittivity, and pydefect 0.10.1 for the correction", "known_error": "Twenty-four acceptors' levels were 0.26 eV from measured ones on average, and mostly too deep; formation energies were 0.5 eV off for Schottky and Frenkel pairs, nearly all in halides, and a like calculation of neutral oxygen vacancies was 0.8 eV off. All those tests but the oxygen vacancies' had VASP's energies for the supercells, and not our DFT code's. The cells weren't relaxed again in our DFT code, which would usually change the energies only slightly. A capture's relaxation and emission peak are more sensitive to that."}, "notes": ["Each charge's spin was chosen at a k-point that splits degenerate levels, and in PBEsol unless another came close there, so a higher one may be the true one. Only the nearest neighbours are listed, so longer bonds may be left out. HSE06 often makes so wide a gap too narrow, by a few tenths of an eV or, in the widest, by over 2 eV, so levels may lie further from one edge or both than is given, and one just inside the true gap may be missed. The edges' error also passes into the formation energies of charged states, and of those with a shallow or localised carrier.", "The remaining notes are on the crystal's structure and ground state.", "The gap in r²SCAN+rVV10 is typically 20 to 30% too narrow, by our tests."], "caution": "Some of these results are doubtful; see the notes after them.", "values": {"host_band_gap_eV": 7.43, "stable_charges": [0, -1], "further_charges_may_be_stable": true, "transition_levels": [{"charges": "0/-1", "above_valence_band_eV": 2.31, "below_conduction_band_eV": 5.12}], "formation_energy_with_fermi_level_at_valence_band_top_eV": {"0": 2.57, "-1": 4.88}, "formation_energy_with_fermi_level_in_mid_gap_eV": 1.16, "growth_for_these_energies": {"favours_the_defect": "most", "chemical_potentials_from_elements_at_0_K_eV": {"N": -1.03, "O": -3.03}, "in_equilibrium_with": ["N₂ gas at 1000 K and 1 bar", "elemental P"]}, "unpaired_electrons": {"0": 1, "-1": 0}, "capture_of_a_carrier": {"charge_before": 0, "captures": "electron", "zero_phonon_line_eV": 5.12, "relaxation_energy_eV": 1.22, "mean_phonon_energy_meV": 99, "huang_rhys_factor": 12.3, "classical_barrier_to_nonradiative_capture_eV": 3.11, "emission_peak_if_radiative_eV": 3.9, "emission_width_at_300_K_eV": 0.84}}, "structure": {"cell": {"a": 9.1, "b": 4.899, "c": 7.108}, "sites": [["P", "4c", 0.0943, 0.25, 0.1581], ["P", "4c", 0.2619, 0.25, 0.7972], ["O", "4c", 0.1425, 0.25, 0.6635], ["O", "4c", 0.2257, 0.25, 0.0146], ["O", "4c", 0.4443, 0.25, 0.4133], ["O", "8d", 0.1299, 0.0017, 0.2905]], "relaxed_in": "r²SCAN+rVV10", "starting_structure": "a measured one from the Crystallography Open Database"}, "ground_state": {"method": "r²SCAN+rVV10", "program": "our DFT code", "energy_above_hull_meV_per_atom": 0, "magnetic_order": "none"}, "notes_on_the_results": {"notes": ["Charges from +1 to −1 were calculated, in a supercell of 112 atoms whose images lie 11.5 Å apart. There, at one mean-value k-point, away from Γ, VASP relaxed eleven defect structures with PBEsol, and then, with r²SCAN+rVV10, the best at each charge that the defect held. A relaxation stops, often at its first step in the second functional, once it is predicted to gain under 4 meV more in the first or 8 meV in the second, and that gain is counted. One that runs out of steps may have up to 50 meV left. The size correction (after Kumagai and Oba) uses a static permittivity of 4.0 to 7.3 by axis. Of three sites it is on the one that is lowest at a charge of −1, by 0.09 and 2.57 eV in PBEsol. Its other charges were started only there, and on another site its levels may differ. Of the four sites that O has, only three were calculated.", "Aligned by the mean electrostatic potential, HSE06's valence-band top lies 0.85 eV below r²SCAN+rVV10's, and its conduction-band bottom 0.47 eV above r²SCAN+rVV10's, whose gap is 6.11 eV with the supercell's settings. Unless it is said below, a deep level stays put while those edges move, so its depth changes by that edge's shift.", "The formation energies and levels are from single points in our DFT code with r²SCAN+rVV10, at the same k-point, on the structures that VASP relaxed: the perfect cell's and the defect's at charges of +1, 0 and −1. The elements' energies are our DFT code's too, as the chemical potentials are. The structures, the spins, the orbitals that decide which states count and the relaxation that follows a capture are VASP's. So are r²SCAN's own gap and band edges above, and the energy by which the perfect crystal traps a carrier, which therefore compares only roughly with the energies here.", "At a charge of −1, it has 2 P at 1.54 Å, where O had 2 P at 1.58 Å. At a charge of 0, with one unpaired electron and 76% of the atoms' spin on one N and one O, it has 2 P at 1.58 Å, where O had 2 P at 1.58 Å. At a charge of +1, with two unpaired electrons and 51% of the atoms' spin on one N, it has 2 P at 1.66 Å, where O had 2 P at 1.58 Å.", "At a charge of 0 the defect can capture an electron from the conduction-band bottom, which frees 5.12 eV. The atoms then move, by 1.3 amu^½ Å in mass-weighted distance, and give 1.22 eV to phonons, so the emission peaks at 3.90 eV. Of that relaxation, 0.36 eV is the correction for the cell's size, mostly for the ions' polarisation beyond it. The motion and its forces are only those within the cell. By the forces that set off that motion, the phonons' mean energy is 99 meV, and so the Huang–Rhys factor is 12. That makes the band 0.82 eV wide at half its height in the cold, and 0.84 eV at 300 K. The two states' parabolas cross 3.1 eV up, which is the classical barrier to capture without light. Any error in HSE06's gap passes into these energies. Stiff modes rule the phonons' mean energy, so the Huang–Rhys factor is a lower bound. The electron is taken from its band's edge, though by this method it first traps itself in this crystal, by 1.64 eV, which would lower the zero-phonon line by as much. In our tests in GaN, this method's emission peaks were 0.15 to 0.9 eV too low.", "At a charge of +1, but for the move of the valence-band top to HSE06's, holes are bound hardly more deeply than in the perfect crystal, if at all, and may lie on the host. So that charge isn't counted. Whether a charge more positive than 0 is stable isn't known, since that turns on an energy that this method can't give.", "These numbers aren't settled, and are only for information. With the Fermi level at the valence-band top, the formation energy came out at 1.86 eV at a charge of +1. Counted from the valence-band top, the runs put the level (+1/0) at 0.71 eV.", "N₂ and O₂ are taken as no richer than at 1000 K and 1 bar, and all else is at 0 K. With the Fermi level less than 2.55 eV below the conduction-band bottom its energy is below zero, so it would form until it had pushed the Fermi level back."]}, "run_times": {"this_property": ["Our DFT code, r²SCAN single point, 2 runs (28 atoms): 11 s (36 k-points) and 23 s (120 k-points) on 4 vCPUs (Intel Xeon 6975P-C).", "Our DFT code, r²SCAN single point with band energies, 3 runs (28 atoms): from 11 s (72 k-points, bands at 4 k-points) to 34 s (36 k-points, bands at 65 k-points) on 4 vCPUs, summing to 62 s.", "Our DFT code, HSE06 single point with band energies (28 atoms, 16 k-points, bands at 2 k-points): 65 s on 16 vCPUs (AMD EPYC).", "Our DFT code, r²SCAN DFPT Γ-point phonons, permittivity and Born charges with their ground state (28 atoms, 36 k-points, further k-points of its own for the field's response): 40 s on 16 vCPUs (AMD EPYC).", "pydefect, finite-size charge corrections, 13 runs: 2 to 4 s each on 4 vCPUs (AMD EPYC), summing to 38 s.", "Our DFT code, r²SCAN+rVV10 single point, 4 runs (112 atoms, 1 k-point): from 29 s to 2.0 min (spin-polarised, charged cell) on 4 vCPUs (Intel Xeon), summing to 4.7 min.", "Our DFT code, r²SCAN+rVV10 single point with band energies (28 atoms, 72 k-points, bands at 4 k-points): 17 s on 4 vCPUs (Intel Xeon).", "Its runs, timed or not, include those on the perfect crystal, and any on an element, but not those behind its hull of competing phases."]}}